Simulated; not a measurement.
{"formula": "Ba6Sn2NS", "space_group": "Fm-3m", "property": "a calculation that gave no result", "of": {"calculation": "magnetocrystalline anisotropy", "settings": {"functional": "r2SCAN", "self-consistent": false}}, "method": {"name": "magnetocrystalline anisotropy, for the crystal as relaxed in r²SCAN+rVV10", "program": "dft"}, "caution": "The crystal's structure or ground state is in some doubt; see the notes after the results.", "structure": {"cell": {"a": 11.463}, "sites": [["Ba", "24e", 0.2359, 0, 0], ["Sn", "8c", 0.25, 0.25, 0.25], ["N", "4a", 0, 0, 0], ["S", "4b", 0.5, 0.5, 0.5]], "relaxed_in": "r²SCAN+rVV10", "starting_structure": "a calculated one from the Alexandria database"}, "ground_state": {"method": "r²SCAN+rVV10", "program": "dft", "energy_above_hull_meV_per_atom": 84, "magnetic_order": "ferromagnetic", "kind_of_order_is_decided_in_this_method": false}, "notes_on_the_results": {"notes": ["No orbital moments are given, since its moments vanish in this functional. By its cubic symmetry the crystal has no anisotropy of second order.", "The remaining notes are on the crystal's structure and ground state.", "The magnetic order is undecided, since the lowest states are too close to rank with confidence. DFT often gives a metal weak moments that the real one lacks, so this one's may not be real."]}, "run_times": {"this_calculation": ["r²SCAN single point with force-theorem magnetic anisotropy, stopped by an error, 3 runs (10 atoms, 5×5×5 k-mesh, spin-polarised): 35 to 44 s each on 16 vCPUs, summing to 2.0 min."]}}